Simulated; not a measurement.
{"formula": "Cr2TiO5", "space_group": "Cmcm", "property": "phonon spectrum", "method": {"name": "harmonic phonons by finite displacements in r²SCAN+U", "program": "The DFT code for the forces and phonopy 4.13 for the interpolation, with our own scripts for the force constants and sums", "known_error": "In our tests of r²SCAN on magnetic insulators, mostly with a U, the highest optical frequency at Γ, without any longitudinal shift, was typically 1% from the measured one and at worst 35% (17 crystals), and the entropy, which lacks the spins' part, up to 22% too low (4)."}, "notes": ["The force constants are from frozen waves at 6 distinct wavevectors, on a superlattice that is at least 7 Å across.", "The LO–TO splitting is from Born charges and ε∞ found by perturbation theory with PBEsol+U, on the crystal as relaxed in PBEsol+U, with a U of 2.8 eV on Cr, so the longitudinal modes and the highest frequency are less sure than the rest.", "The optical frequencies at Γ are without the shift of the longitudinal modes.", "The sums over the modes are given whether or not the crystal survives to each temperature, and leave out anharmonicity, thermal expansion and the spins' part.", "An instability between the calculated wavevectors could be missed, as could a weak one to a uniform strain.", "The Debye temperature is that of a Debye spectrum with the same mean frequency, and can lie far from the usual one, which rests on the sound waves.", "The dispersion's lines are in the reciprocal axes of the conventional cell, and run from Γ up to the wave that doubles the primitive cell. A point with * is interpolated, which is least sure for the lowest branches, and can make a real mode imaginary. At ζ = 0 the longitudinal modes have their shift for that direction. On a superlattice under 10 Å across, a low mode with * can be off by half or more, as one was in our test of HfVGe. Here the interpolation may well make the lowest modes too soft.", "Wavevectors q are in the reciprocal axes of the conventional cell. After ≡ comes the shortest equivalent one.", "The remaining notes are on the crystal's structure and ground state.", "In our tests on oxides, the gap in r²SCAN with a U missed measured ones by 0.5 eV on average, and was about as often too wide as too narrow.", "r²SCAN+U can choose the wrong magnetic order, or give one to a crystal that really has none."], "caution": "Some of these results are doubtful; see the notes after them.", "values": {"has_imaginary_modes": false, "highest_frequency_cm-1": 832, "optical_frequencies_at_gamma_cm-1": [144, 150, 156, 199, 213, 222, 235, 242, 264, 273, 276, 282, 293, 294, 297, 323, 343, 378, 385, 410, 413, 416, 430, 444, 447, 447, 450, 474, 476, 481, 483, 493, 501, 511, 532, 571, 592, 593, 622, 635, 640, 671, 776, 798, 801], "highest_longitudinal_frequency_at_gamma_cm-1": 832, "frequencies_at_zone_boundary_cm-1": {"q = (0, 0, 1/2)": [80, 80, 88, 88, 149, 149, 191, 191, 243, 243, 259, 259, 268, 268, 273, 273, 294, 294, 347, 347, 399, 399, 407, 407, 430, 430, 436, 436, 466, 466, 478, 478, 493, 493, 501, 501, 550, 550, 580, 580, 627, 627, 630, 630, 778, 778, 799, 799], "q = (1, 0, 0) ≡ (0, 1, 0)": [84, 146, 165, 178, 179, 184, 192, 194, 200, 204, 215, 223, 245, 272, 273, 276, 284, 333, 336, 343, 350, 371, 389, 390, 405, 438, 441, 447, 454, 461, 462, 472, 482, 489, 500, 541, 543, 571, 584, 591, 615, 623, 626, 635, 675, 737, 816, 830], "q = (1, 0, 1/2) ≡ (0, 1, 1/2)": [118, 118, 150, 150, 188, 188, 197, 197, 208, 208, 239, 239, 252, 252, 274, 274, 298, 298, 335, 335, 364, 364, 396, 396, 408, 408, 452, 452, 465, 465, 476, 476, 490, 490, 504, 504, 571, 571, 580, 580, 614, 614, 630, 630, 705, 705, 825, 825], "q = (1/2, 1/2, 0)": [127, 167, 190, 192, 199, 213, 220, 231, 243, 256, 257, 263, 306, 332, 333, 338, 347, 366, 369, 370, 372, 381, 388, 394, 400, 409, 422, 422, 431, 433, 446, 475, 482, 484, 494, 497, 572, 586, 599, 614, 655, 671, 689, 694, 700, 753, 779, 808], "q = (1/2, 1/2, 1/2)": [152, 152, 180, 180, 207, 207, 235, 235, 257, 257, 260, 260, 322, 322, 331, 331, 347, 347, 363, 363, 370, 370, 387, 387, 400, 400, 433, 433, 442, 442, 466, 466, 477, 477, 505, 505, 579, 579, 602, 602, 665, 665, 689, 689, 723, 723, 798, 798]}, "dispersion_cm-1": {"(ζ, 0, 0)": {"ζ = 0": [0, 0, 0, 144, 150, 156, 199, 222, 230, 235, 242, 264, 273, 276, 282, 293, 294, 297, 323, 343, 378, 385, 410, 413, 416, 430, 444, 447, 447, 450, 474, 481, 483, 493, 501, 511, 532, 557, 571, 593, 622, 635, 640, 671, 719, 776, 798, 801], "ζ = 1/2*": [153, 167, 178, 190, 196, 203, 223, 232, 232, 249, 251, 283, 310, 325, 327, 352, 352, 362, 367, 371, 376, 379, 388, 398, 404, 408, 418, 424, 430, 430, 454, 462, 465, 490, 499, 509, 573, 586, 598, 615, 655, 671, 687, 694, 698, 753, 779, 808], "ζ = 1": [84, 146, 165, 178, 179, 184, 192, 194, 200, 204, 215, 223, 245, 272, 273, 276, 284, 333, 336, 343, 350, 371, 389, 390, 405, 438, 441, 447, 454, 461, 462, 472, 482, 489, 500, 541, 543, 571, 584, 591, 615, 623, 626, 635, 675, 737, 816, 830]}, "(0, ζ, 0)": {"ζ = 0": [0, 0, 0, 144, 150, 156, 199, 213, 222, 236, 242, 264, 273, 276, 282, 293, 294, 297, 323, 343, 378, 385, 410, 413, 416, 430, 444, 447, 447, 450, 474, 476, 481, 483, 493, 511, 532, 570, 571, 592, 593, 622, 635, 659, 671, 798, 801, 832], "ζ = 1/2*": [54, 86, 151, 153, 157, 176, 180, 205, 222, 227, 231, 232, 246, 266, 271, 300, 310, 319, 323, 337, 365, 375, 395, 402, 415, 439, 441, 443, 444, 454, 472, 476, 482, 483, 500, 514, 546, 571, 583, 591, 601, 622, 636, 642, 673, 768, 809, 832], "ζ = 1": [84, 146, 165, 178, 179, 184, 192, 194, 200, 204, 215, 223, 245, 272, 273, 276, 284, 333, 336, 343, 350, 371, 389, 390, 405, 438, 441, 447, 454, 461, 462, 472, 482, 489, 500, 541, 543, 571, 584, 591, 615, 623, 626, 635, 675, 737, 816, 830]}, "(0, 0, ζ)": {"ζ = 0": [0, 0, 0, 144, 150, 156, 199, 213, 222, 235, 242, 264, 273, 276, 282, 293, 294, 297, 323, 378, 385, 385, 410, 416, 419, 430, 444, 447, 450, 474, 476, 481, 483, 488, 498, 501, 532, 571, 590, 592, 593, 622, 635, 640, 759, 776, 798, 801], "ζ = 1/4*": [41, 44, 78, 116, 130, 172, 205, 206, 223, 230, 250, 257, 269, 279, 286, 286, 291, 297, 325, 367, 390, 398, 406, 413, 422, 431, 434, 445, 461, 470, 476, 480, 486, 494, 497, 502, 536, 571, 573, 588, 611, 625, 634, 637, 766, 779, 799, 801], "ζ = 1/2": [80, 80, 88, 88, 149, 149, 191, 191, 243, 243, 259, 259, 268, 268, 273, 273, 294, 294, 347, 347, 399, 399, 407, 407, 430, 430, 436, 436, 466, 466, 478, 478, 493, 493, 501, 501, 550, 550, 580, 580, 627, 627, 630, 630, 778, 778, 799, 799]}}, "density_of_states": {"bin_width_cm-1": 50, "percent_of_modes": [0, 1, 3, 7, 11, 7, 9, 13, 10, 11, 4, 6, 5, 5, 2, 2, 3]}, "mean_frequency_cm-1": 416, "mean_frequency_by_element_cm-1": {"Cr": 320, "Ti": 323, "O": 473}, "debye_temperature_of_the_mean_frequency_K": 798, "widest_gap_cm-1": 0, "zero_point_energy_meV_per_atom": 77.3, "vibrational_free_energy_meV_per_atom": {"50 K": 77, "100 K": 77, "200 K": 71, "298 K": 60, "600 K": -10, "1000 K": -156}, "vibrational_entropy_J_per_K_mol_atoms": {"50 K": 0.3, "100 K": 2.1, "200 K": 8.2, "298 K": 14.4, "600 K": 28.9, "1000 K": 40.9}, "isochoric_heat_capacity_J_per_K_mol_atoms": {"50 K": 1.0, "100 K": 5.0, "200 K": 13.1, "298 K": 17.8, "600 K": 22.7, "1000 K": 24.1}, "isochoric_specific_heat_at_298_K_J_per_g_K": 0.614, "mean_on_site_force_constant_N_per_m": {"Cr": 367, "Ti": 358, "O": 240}, "rms_displacement_along_one_axis_at_298_K_Å": null, "rms_displacement_along_one_axis_at_0_K_Å": null, "rms_displacement_by_axis_at_298_K_Å": null}, "structure": {"cell": {"a": 3.831, "b": 9.549, "c": 9.668}, "sites": [["Cr", "8f", 0, 0.1431, 0.0583], ["Ti", "4c", 0, 0.8094, 0.25], ["O", "4c", 0, 0.2436, 0.25], ["O", "8f", 0, 0.0501, 0.6199], ["O", "8f", 0, 0.314, 0.5685]], "relaxed_in": "r²SCAN+U (U = 1 eV on Cr and 1.4 eV on Ti)", "starting_structure": "a calculated one from the Open Quantum Materials Database"}, "ground_state": {"method": "r²SCAN+U", "program": "dft", "energy_above_hull_meV_per_atom": 43, "magnetic_order": "ferromagnetic"}, "notes_on_the_results": {"notes": ["No mode is imaginary at the wavevectors that were calculated. Between them the interpolation dips to 5i cm⁻¹ in a few modes, which is probably its own error.", "The zone's boundary is listed only where a wave doubles the cell. The softest mode there has 43% of its kinetic energy on Cr, 33% on O and 23% on Ti, and moves the atoms mostly along a.", "The spectrum has no gap wider than 6 cm⁻¹.", "The displacements are unsettled and may be far off, and the sums at 50 to 200 K are less sure than the rest, since they rest on the longest waves, which the interpolation makes too soft.", "The forces are those of its calculated ferromagnetic order at 0 K.", "The remaining notes are on the crystal's structure and ground state.", "The gap depends on the magnetic order: on the k-points of the final runs in r²SCAN+U, an order with opposed spins at +3.7 meV per Cr has a gap about 0.3 eV wider than the given order's."]}, "run_times": {"this_property": ["r²SCAN+U single point (16 atoms, 128 k-points, spin-polarised): 32 s on 4 vCPUs (Intel Xeon 6975P-C).", "r²SCAN+U single point, 65 runs (spin-polarised): from 18 s (16 atoms, 128 k-points) to 68 s (32 atoms, 64 k-points) on 16 vCPUs (AMD EPYC), summing to 47 min.", "PBEsol+U single point, 2 runs (16 atoms, spin-polarised): 11 s (48 k-points) and 28 s (240 k-points) on 4 vCPUs (AMD EPYC).", "PBEsol+U relaxation (16 atoms, 48 k-points, spin-polarised, 5 steps): 18 s on 4 vCPUs (AMD EPYC).", "PBEsol+U single point with band energies (16 atoms, 240 k-points, bands at 84 k-points, spin-polarised): 19 s on 16 vCPUs (AMD EPYC).", "PBEsol+U single point with band energies (16 atoms, 240 k-points, bands at 4 k-points, spin-polarised): 29 s on 4 vCPUs (AMD EPYC).", "PBEsol+U DFPT permittivity and Born charges with their ground state (16 atoms, 128 k-points, further k-points of its own for the field's response, spin-polarised): 60 s on 16 vCPUs (AMD EPYC).", "phonopy, phonon spectrum and thermal properties from given force constants (16 atoms): 5 s on 4 vCPUs (AMD EPYC).", "phonopy, phonon density of states from given force constants (16 atoms): 3 s on 4 vCPUs (AMD EPYC).", "phonopy, phonon dispersion from given force constants (16 atoms): 2 s on 4 vCPUs (AMD EPYC).", "Together these used 13 vCPU-hours."]}}